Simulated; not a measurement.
{"formula": "Ag3TaTe4", "space_group": "P-43m", "property": "relaxed structure and formation energy", "method": {"name": "r²SCAN+rVV10", "program": "dft", "known_error": "On compounds with a large volume per atom in our tests, it missed measured formation enthalpies by 0.06 eV per atom and volumes by 1.7% on average. Its competing phases and elements may have used any of our builds. Put on one zero, their energies agreed within 0.13 meV per atom in nine of ten, but about one magnetic run in fifty ended in another state."}, "notes": ["A learned potential took the relaxation's first steps, and DFT finished it. No distortion of lower symmetry was looked for, except any that an order of spins or orbitals brings, so the crystal may be unstable against one.", "The values with spin–orbit coupling rest on a further run, with no atom moved. All the others leave it out.", "The hull is built from a list of measured and predicted phases of these elements, in the same method. Most of those were relaxed by a learned potential and then loosely by DFT, which in a few left the potential's cell as it was.", "In our tests the cohesive energies of 22 transition metals missed by 0.4 eV per atom on average, and a compound carries its elements' errors in proportion.", "The formation energy is relative to fcc Ag, bcc Ta and trigonal Te.", "Our list of phases has no other structure of this formula, so none was compared.", "r²SCAN+rVV10 puts Cu's and Ag's filled d levels too high, so such a compound's gap is typically 0.6 to 1.1 eV too narrow, and can close.", "With spin–orbit coupling a gap in r²SCAN+rVV10 is usually too narrow, so it needn't be nearer the real one than the gap without."], "structure": {"cell": {"a": 6.352}, "sites": [["Ag", "3c", 0, 0.5, 0.5], ["Ta", "1b", 0.5, 0.5, 0.5], ["Te", "4e", 0.2548, 0.2548, 0.2548]], "relaxed_in": "r²SCAN+rVV10", "before_relaxation": {"source": "a calculated one, made by putting other elements into a structure from the Materials Project or the Crystallography Open Database and relaxing it with the learned potential PET-OMat", "space_group": "Cmm2", "cell": {"a": 9.144, "b": 9.243, "c": 6.494}, "sites": [["Ag", "2a", 0, 0, 0], ["Ag", "4c", 0.25, 0.25, 0.4972], ["Ta", "2a", 0, 0, 0.4988], ["Te", "4d", 0.2413, 0, 0.2593], ["Te", "4e", 0, 0.2382, 0.739]]}}, "values": {"formation_energy_eV_per_atom": -0.212, "energy_above_hull_meV_per_atom": 0, "cohesive_energy_eV_per_atom": 3.7, "band_gap_eV": 1.43, "gap_is_direct": false, "least_direct_gap_eV": 1.81, "density_g_per_cm3": 6.57, "volume_Å3_per_atom": 32.04, "magnetic_order": "none", "formation_energy_with_spin_orbit_eV_per_atom": -0.209, "band_gap_with_spin_orbit_eV": 1.31, "least_direct_gap_with_spin_orbit_eV": 1.79, "dimensions_of_bonding": 3, "is_polar": false, "nearest_neighbours_Å": {"Ta–Te": 2.7, "Ag–Te": 2.73}, "neighbours": {"Ag": "4 Te at 2.73 Å and 2 Ta at 3.18 Å [AgTe₄ tetrahedron]", "Ta": "4 Te at 2.70 Å and 6 Ag at 3.18 Å [TaTe₄ tetrahedron]", "Te": "1 Ta at 2.70 Å and 3 Ag at 2.73 Å"}, "lowest_mixture_of_other_formulas": [{"formula": "Ag2Te", "space_group": "P2_1/c", "share_of_atoms": 0.562, "formation_energy_eV_per_atom": -0.081, "structure_is_from": "the Materials Project"}, {"formula": "TaTe2", "space_group": "C2/m", "share_of_atoms": 0.281, "formation_energy_eV_per_atom": -0.428, "structure_is_from": "the Materials Project"}, {"formula": "TaTe4", "space_group": "P4/ncc", "share_of_atoms": 0.156, "formation_energy_eV_per_atom": -0.297, "structure_is_from": "the Materials Project"}], "energy_above_that_mixture_meV_per_atom": 0}, "notes_on_the_results": {"notes": ["The crystal's relaxation began in space group Cmm2 with 8 atoms in the primitive cell, and ended within 0.03 Å of the higher symmetry of space group P-43m.", "Through its 4 Te, Ag shares edges with 2 Ta, and corners with 8 Ag (Ag–Te–Ag 110°). Through its 4 Te, Ta shares edges with 6 Ag.", "The relaxed crystal is itself among the listed phases, one built by analogy with a form of Cu₃TaTe₄.", "No moments survive from a start with parallel spins.", "The band gap is indirect, from R to X. The least direct gap lies at a point near k = (0.5, 0.5, 0.21). Here k is in the reciprocal axes of the conventional cell."]}, "run_times": {"relaxation_and_ground_state": ["The learned potential PET-MAD, first guess at the structure, which DFT may not use (8 atoms): 10 s on 4 vCPUs (Intel Xeon).", "r²SCAN+rVV10 single point, 2 runs (8 atoms): 7 s (3×3×3 k-mesh) and 10 s (32 k-points, spin-polarised) on 4 vCPUs.", "r²SCAN+rVV10 relaxation, 2 runs (8 atoms): 14 s (32 k-points, 7 steps) and 77 s (144 k-points, 5 steps) on 4 vCPUs.", "r²SCAN+rVV10 single point with band energies, 3 runs (8 atoms, 32 k-points): from 9 s (bands at 8 k-points) to 28 s (bands at 65 k-points) on 4 vCPUs, summing to 56 s.", "r²SCAN+rVV10+SOC single point with band energies, 2 runs (8 atoms, 3×3×3 k-mesh): 19 s (bands at 12 k-points) and 46 s (with a search for the band edges over many further k-points) on 4 vCPUs.", "Together these used 16 vCPU-minutes."]}}